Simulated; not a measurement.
{"formula": "Fe2SeS", "space_group": "P4mm", "property": "relaxed structure and formation energy", "method": {"name": "r²SCAN+rVV10", "program": "dft", "known_error": "On layered crystals in our tests, it missed measured formation enthalpies by 0.08 eV per atom and volumes by 1.9% on average. Its competing phases and elements may have used one too. Put on one zero, their energies agreed within 0.13 meV per atom in nine of ten, but about one magnetic run in fifty ended in another state."}, "notes": ["A learned potential took the relaxation's first steps, and DFT finished it. No distortion of lower symmetry was looked for, except any that an order of spins or orbitals brings, so the crystal may be unstable against one.", "The hull is built from a list of measured and predicted phases of these elements, in the same method. Most of those were relaxed by a learned potential and then loosely by DFT, which in a few left the potential's cell as it was.", "In our tests the cohesive energies of 22 transition metals missed by 0.4 eV per atom on average, and a compound carries its elements' errors in proportion.", "Its gap is called direct or indirect in the zone of the magnetic cell, which is twice as large as the crystal's primitive cell and folds its bands.", "In square sheets of Fe in tetrahedra, r²SCAN gives moments that are too large, and often a gap. Real crystals with such sheets are mostly metals, with smaller moments or, as in FeSe and LiFeAs, no magnetic order.", "r²SCAN+rVV10 can choose the wrong magnetic order, or give one to a crystal that really has none."], "caution": "Some of these results are doubtful; see the notes after them.", "structure": {"cell": {"a": 3.865, "c": 5.261}, "sites": [["Fe", "2c", 0.5, 0, 0], ["Se", "1a", 0, 0, 0.277], ["S", "1b", 0.5, 0.5, 0.7657]], "relaxed_in": "r²SCAN+rVV10", "before_relaxation": {"source": "a calculated one from the Alexandria database", "space_group": "Pm", "cell": {"a": 3.635, "b": 3.641, "c": 6.312, "beta": 106.03}, "sites": [["Fe", "1a", 0, 0, 0], ["Fe", "1b", 0.5003, 0.5, 0.0007], ["Se", "1a", 0.6128, 0, 0.2351], ["S", "1b", 0.9082, 0.5, 0.8085]]}}, "values": {"formation_energy_eV_per_atom": -0.457, "energy_above_hull_meV_per_atom": 0, "cohesive_energy_eV_per_atom": 4.36, "band_gap_eV": 0.6, "gap_is_direct": false, "least_direct_gap_eV": 0.69, "density_g_per_cm3": 4.71, "volume_Å3_per_atom": 19.65, "magnetic_order": "antiferromagnetic", "kind_of_order_is_decided_in_this_method": true, "net_moment_μB_per_formula_unit": 0.0, "dimensions_of_bonding": 2, "is_polar": true, "nearest_neighbours_Å": {"Fe–S": 2.29, "Fe–Se": 2.42}, "neighbours": {"Fe": "2 S at 2.29 Å, 2 Se at 2.42 Å and 4 Fe at 2.73 Å [FeS₂Se₂ tetrahedron, angles 106 to 115°]", "Se": "4 Fe at 2.42 Å", "S": "4 Fe at 2.29 Å"}, "lowest_mixture_of_other_formulas": [{"formula": "FeS", "space_group": "P4/nmm", "share_of_atoms": 0.5, "formation_energy_eV_per_atom": -0.532, "structure_is_from": "the Materials Project"}, {"formula": "FeSe", "space_group": "P4/nmm", "share_of_atoms": 0.5, "formation_energy_eV_per_atom": -0.382, "structure_is_from": "the Materials Project"}], "energy_above_that_mixture_meV_per_atom": 0}, "notes_on_the_results": {"notes": ["The crystal's relaxation moved far from the starting structure.", "The crystal's relaxation began in space group Pm with 4 atoms in the primitive cell, and ended within 0.03 Å of the higher symmetry of space group P4mm.", "Through its 2 Se and 2 S, Fe shares edges with 4 Fe, and corners with 4 Fe (Fe–Se/S–Fe 106 to 115°).", "The strongest bonds, judged by their lengths, form layers, and the shortest contact between those is Se–S at 3.75 Å.", "The formation energy is relative to ferromagnetic bcc Fe, trigonal Se and orthorhombic S₈.", "Another structure of this formula, one from the Materials Project in space group Pmc2_1, lies 96 meV per atom above the crystal.", "In its magnetic order, a distortion strains the crystal by up to 2.3%, which is averaged out in the structure that is given."]}, "run_times": {"relaxation_and_ground_state": ["The learned potential PET-OMat, first guess at the structure, which DFT may not use (4 atoms): 12 s on 4 vCPUs (AMD EPYC).", "r²SCAN+rVV10 single point (4 atoms, 120 k-points, spin-polarised): 2.7 min on 4 vCPUs (AMD EPYC).", "r²SCAN+rVV10 relaxation, 16 runs: from 14 s (8 atoms, 108 k-points, spin-polarised, 2 steps) to 87 s (4 atoms, 2,592 k-points, spin-polarised, 5 steps) on 16 vCPUs (AMD EPYC), summing to 7.4 min.", "r²SCAN+rVV10 relaxation (4 atoms, 500 k-points, 5 steps): 14 s on 4 vCPUs (AMD EPYC).", "r²SCAN+rVV10 single point, 10 runs (4 atoms): from 12 s (392 k-points, light settings) to 37 s (512 k-points, spin-polarised) on 4 vCPUs (AMD EPYC), summing to 4.4 min.", "r²SCAN+rVV10 single point, 12 runs (spin-polarised, light settings): from 8 s (8 atoms, 196 k-points) to 18 s (16 atoms, 100 k-points) on 16 vCPUs (AMD EPYC), summing to 2.5 min.", "r²SCAN+rVV10 single point with band energies, 2 runs (8 atoms, 256 k-points, spin-polarised): 16 s (bands at 44 k-points) and 55 s (bands at 404 k-points) on 16 vCPUs (AMD EPYC).", "Together these used 3.5 vCPU-hours."]}}